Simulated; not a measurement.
{"formula": "Ti10NiSnSb4", "space_group": "I422", "property": "Mössbauer parameters", "of": {"nucleus": "119Sn"}, "method": {"name": "r²SCAN", "program": "dft", "known_error": "In our tests its isomer shifts missed 27 measured ones by 0.12 mm/s on average, and its splittings were typically a quarter off, and too large for tin(II)."}, "notes": ["The parameters are for atoms at rest. Velocities are for the γ ray of 23.87 keV. The splitting has the sign of eQVzz, for the excited level's tabulated quadrupole moment Q of −132 mb (Stone, IAEA, INDC(NDS)-0833, 2021).", "The isomer shift is against CaSnO₃ or SnO₂, from the density at the nucleus by a straight line that is fitted to the measured shifts of 27 sites. How well it ranks similar crystals hasn't been tested.", "Spin–orbit coupling is left out, which can move the gradients at and beside Sn and Sb. In our tests it moved some heavy elements' by next to nothing, and Bi's in Bi₂Se₃ by over half."], "values": {"sites": {"Sn": {"isomer_shift_mm_per_s": 1.62, "quadrupole_splitting_mm_per_s": -0.26, "Vzz_1e21_V_per_m2": 3.1, "asymmetry": 0, "Vzz_axis": "along c (towards a neighbouring Ni)"}}}, "structure": {"cell": {"a": 10.458, "c": 5.212}, "sites": [["Ti", "4c", 0, 0.5, 0], ["Ti", "16k", 0.0759, 0.2199, 0.2399], ["Ni", "2a", 0, 0, 0], ["Sn", "2b", 0, 0, 0.5], ["Sb", "8j", 0.1635, 0.6635, 0.25]], "relaxed_in": "r²SCAN", "starting_structure": "a calculated one, made by putting other elements into a structure from the Materials Project or the Crystallography Open Database and relaxing it with the learned potential PET-OMat"}, "ground_state": {"method": "r²SCAN", "program": "dft", "energy_above_hull_meV_per_atom": 7, "magnetic_order": "none"}, "notes_on_the_results": {"notes": ["By Löwdin's projections, Sn's valence shell holds 1.38 s and 3.42 p electrons, of which the p orbital along the axis of Vzz holds 1.12 electrons, and the two across it 1.15 each on average. These counts move charge from anions to cations, so they compare only between sites with like neighbours, and to about 0.03 electron. In our tests an imbalance of under 0.2 electron followed the gradient poorly. In a few test crystals an s electron was worth about +3.6 mm/s of shift, and a p electron −0.4."]}, "run_times": {"this_property": ["r²SCAN single point with electric field gradients (16 atoms, 648 k-points): 28 s on 16 vCPUs (AMD EPYC).", "r²SCAN single point with electric field gradients (16 atoms, 320 k-points): 69 s on 4 vCPUs (AMD EPYC).", "r²SCAN single point (16 atoms, 320 k-points): 87 s on 4 vCPUs (AMD EPYC).", "Together these used 18 vCPU-minutes."]}}